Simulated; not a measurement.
{"formula": "NiRhIr6", "space_group": "P4/mmm", "property": "magnetocrystalline anisotropy and orbital moments", "method": {"name": "r²SCAN with spin–orbit coupling, in the projected form, by second variation, summed by tetrahedra", "program": "dft", "known_error": "On 20 ferromagnetic metals in our tests, given their measured structures and orders, it had the measured easy direction for 16 and the anisotropy constant within a factor of two for 10, but another order can reverse its sign. r²SCAN has no unique form for spins that can tilt. On 60 random magnets with small cells, in the DFT code but with smearing, older PAW data and coarser k-meshes, the spin–orbit part in its multicollinear form, which we trust less, differed from the projected form's by a median of 21%, and had the other sign for 6. In the projected form, second variation came within 10% of self-consistent runs for 56 of the 58 of those that had both."}, "notes": ["With so heavy an element, second variation can be a third off a self-consistent result.", "The anisotropy is for 0 K, and includes the dipolar energy. We haven't tested the orbital moments against measurements.", "An element's sites are numbered as they come in the structure.", "The remaining notes are on the crystal's structure and ground state.", "r²SCAN can give a metal moments that are too large, or that the real one lacks, and can choose the wrong order."], "values": {"anisotropy_constant_MJ_per_m3": -1.05, "anisotropy_energy_meV_per_magnetic_atom": -0.72, "easy_plane_at_right_angles_to": "c", "direction_is_clear_of_the_k_point_error": true, "orbital_moments_μB": {"spins along c": {"Ni": 0.017, "Ir1": 0.075, "Ir3": 0.036}, "spins along a": {"Ni": 0.006, "Ir1": 0.061, "Ir3": 0.044}}}, "structure": {"cell": {"a": 3.814, "c": 7.587}, "sites": [["Ni", "1a", 0, 0, 0], ["Rh", "1b", 0, 0, 0.5], ["Ir", "1c", 0.5, 0.5, 0], ["Ir", "1d", 0.5, 0.5, 0.5], ["Ir", "4i", 0, 0.5, 0.2477]], "relaxed_in": "r²SCAN", "starting_structure": "a calculated one from the Alexandria database"}, "ground_state": {"method": "r²SCAN", "program": "dft", "energy_above_hull_meV_per_atom": 50, "magnetic_order": "antiferromagnetic"}, "notes_on_the_results": {"notes": ["In the calculated order, spins are parallel out to 5.39 Å, and opposed in all of the Ni–Ni pairs at 7.59 Å and in none at 7.63 Å. The real crystal's pattern can be another.", "Spin–orbit coupling is added to the collinear state by second variation. In r²SCAN the spin moments within atomic spheres are Ni ±0.88, Ir1 ±0.42, Ir3 ±0.25 μB. The magnetic atoms are taken to be those of Ni.", "The spins lie in the plane at right angles to c. Along c they cost 0.72 meV per magnetic atom more, so K = −1.05 MJ/m³, to within about 0.26 from the k-points and how they are summed.", "In meV per magnetic atom, the energy along a less that along c is made of −0.344 from spin–orbit coupling in second variation with smearing, −0.353 from removing the smearing and −0.023 from the dipolar fields between the atoms (without a sample's shape). Half the change in each element's spin–orbit energy is Ni −0.123, Rh +0.255, Ir +0.157. That splits what two elements cause together equally between them, and would add up to the first part if second order were exact. Here the shares add up to +0.288, which is far from it, so they are at best a rough guide to which element causes the anisotropy.", "Orbital moments are means over a site's atoms, projected on orthogonalised (Löwdin) atomic orbitals, in second variation, and positive where parallel to the atom's spin.", "The dipolar part is summed over the spin density of the run without spin–orbit coupling. It leaves out each atom's field on itself, taking an atom to be all the points that lie nearest to it.", "In its projected form, r²SCAN sees the spin density only along the direction that is being tested, so a tilt of the spins away from that direction has no exchange field.", "By the DFT code's own check, second variation's spin–orbit part may be off even in sign, through terms of higher order in the coupling or too coarse a k-mesh.", "The finest k-mesh has 5,400 points. The directions' energies are summed on it by tetrahedra, which have no smearing but converge more slowly with the k-mesh. The density, the spin and orbital moments and the elements' shares have a Gaussian smearing of 0.1 eV. The PAW data and the cutoff, of 627 eV, are the defaults of the DFT code."]}, "run_times": {"this_property": ["r²SCAN single point (16 atoms, 200 k-points, spin-polarised): 23 s on 8 vCPUs (Intel Xeon).", "NumPy and SciPy, dipolar sum over the spin density: 6 s on 8 vCPUs (Intel Xeon).", "r²SCAN single point with force-theorem magnetic anisotropy, continued from the converged state, 2 runs (16 atoms, 200 k-points, spin-polarised): 4.2 min (1,600-point k-mesh for the non-self-consistent bands) and 9.1 min (5,400-point k-mesh for the non-self-consistent bands) on 8 vCPUs (Intel Xeon).", "Together these used 1.8 vCPU-hours."]}}